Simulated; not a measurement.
{"formula": "Cu3PS4", "space_group": "Pmn2_1", "property": "quasiparticle band gap", "method": {"name": "G₀W₀ from r²SCAN with the DFT code's correction for the incomplete basis, without phonons or spin–orbit coupling, but for the values that name the coupling", "program": "The DFT code, with the basis correction from", "known_error": "In our tests on 40 compounds of Cu, G₀W₀ from r²SCAN with the basis correction and the self-energy's diagonal alone missed 26 measured band gaps by 0.3 eV on average (by 14% in the median) and by 0.8 at worst, and was too wide in 6 and too narrow in 20. It lay from 0.19 eV below to 0.78 eV above the 14 measured optical gaps, which excitons can lower, and differed from them by 7% in the median. Spin–orbit coupling was included in those tests."}, "notes": ["For the gap with spin–orbit coupling, each band edge is moved as the coupling moves it in r²SCAN.", "Coordinates of k are in the reciprocal axes of the conventional cell."], "caution": "Some of these results are doubtful; see the notes after them.", "values": {"band_gap_eV": 2.23, "gap_type": "direct, or nearly so", "valence_top_at": "Γ", "conduction_bottom_at": "Γ", "least_direct_gap_eV": 2.23, "numerical_error_eV": 0.25, "quasiparticle_weight_at_valence_top": 0.72, "quasiparticle_weight_at_conduction_bottom": 0.77, "gap_between_the_same_states_in_r²SCAN_eV": 1.45, "gap_between_the_same_states_with_bare_exchange_eV": 10.3, "band_gap_with_spin_orbit_eV": 2.2, "gap_type_with_spin_orbit": "indirect, but nearly direct", "conduction_bottom_with_spin_orbit_at": "near k = (0, 0, 0.4)", "least_direct_gap_with_spin_orbit_eV": 2.22}, "structure": {"cell": {"a": 7.22, "b": 6.291, "c": 6.038}, "sites": [["Cu", "2a", 0, 0.1514, 0], ["Cu", "4b", 0.2471, 0.3248, 0.4924], ["P", "2a", 0, 0.8256, 0.5027], ["S", "2a", 0, 0.1355, 0.6231], ["S", "2a", 0, 0.8213, 0.158], ["S", "4b", 0.2372, 0.668, 0.6183]], "relaxed_in": "r²SCAN", "starting_structure": "a measured one from the Crystallography Open Database"}, "ground_state": {"method": "r²SCAN", "program": "dft", "energy_above_hull_meV_per_atom": 0, "band_gap_eV": 1.39, "magnetic_order": "none"}, "notes_on_the_results": {"notes": ["Other k-points, in another valley or along a flat band, lie so near an edge in energy that whether the gap is direct is too close to tell. Taken at face value, the conduction band is about as high at a point near k = (0, 0, 0.4) as at Γ.", "In r²SCAN the valence-band top lies elsewhere, at the zone-boundary point k = (0, 0.5, 0). G₀W₀ puts the band there 0.05 eV below its own top.", "In r²SCAN the conduction-band bottom is at a point near k = (0, 0, 0.4), where G₀W₀'s band is too near its own bottom to tell which is lower.", "On 27 k-points, with the screening and the empty bands cut off at 100 eV, G₀W₀'s gap is an unconverged 1.88 eV between the final edge states. Extrapolating the mesh, from 8 and 27 points, changes that by +0.02 eV. The DFT code's own correction for the incomplete basis, taken from two further runs on that finer mesh, one without it and one with it and with the program's own choice of bands and screening cutoff, changes it by +0.33 eV. The numerical error is about ±0.25 eV, mostly from the basis. The basis's share of that error isn't measured for this crystal, but is taken as 40% of the correction, and at least 0.25 eV.", "The compact d levels of Cu converge very slowly with the basis in GW, so where they form a band edge, the gap rests on the DFT code's correction for that basis, and may be off by a few tenths of an eV.", "Spin–orbit coupling changes r²SCAN's gap by under 0.02 eV.", "As is usual, this G₀W₀ takes only the self-energy's diagonal, and linearises the quasiparticle equation. The weights Z are from the runs without the basis correction.", "The DFT code gives the quasiparticle levels and their correction for the basis, and our own scripts extrapolate them in k-points and interpolate them onto a denser mesh of k-points."]}, "run_times": {"this_property": ["G₀W₀@r²SCAN quasiparticle energies with their ground state (16 atoms, 8 k-points, 709 bands, 100 eV screening cutoff): 59 s on 4 vCPUs (AMD EPYC).", "G₀W₀@r²SCAN quasiparticle energies with their ground state (16 atoms, 3×3×3 k-mesh, 709 bands, 100 eV screening cutoff): 34 s on 16 vCPUs (AMD EPYC).", "r²SCAN single point with band energies, 2 runs (16 atoms, 36 k-points): 13 s (bands at 1 k-point) and 15 s (bands at 7 k-points) on 4 vCPUs (AMD EPYC).", "G₀W₀@r²SCAN quasiparticle energies without the basis correction, with their ground state (16 atoms, 3×3×3 k-mesh, 709 bands, 100 eV screening cutoff): 3.7 min on 4 vCPUs (Intel Xeon).", "G₀W₀@r²SCAN quasiparticle energies with the basis correction, with their ground state (16 atoms, 3×3×3 k-mesh, 454 bands, 100 eV screening cutoff): 3.6 min on 4 vCPUs (Intel Xeon).", "r²SCAN+SOC single point with band energies (16 atoms, 36 k-points, with a search for the band edges over many further k-points): 26 s on 16 vCPUs (AMD EPYC).", "Together these used 51 vCPU-minutes."]}}